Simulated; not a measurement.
{"formula": "CsTlCdCl6", "space_group": "P312", "property": "relaxed structure and formation energy", "method": {"name": "r²SCAN+rVV10", "program": "our DFT code"}, "notes": ["A learned potential took the relaxation's first steps, and DFT finished it. No distortion of lower symmetry was looked for, except any that an order of spins or orbitals brings, so the crystal may be unstable against one.", "The values with spin–orbit coupling rest on a further run, with no atom moved. All the others leave it out. In our tests on six compounds, our DFT code and VASP differed by 0.01 eV per atom on average in the coupling's effect on the formation energy.", "The hull is built from a list of measured and predicted phases of these elements, in the same method. Most of those were relaxed by a learned potential and then loosely by DFT, which in a few left the potential's cell as it was.", "Without spin–orbit coupling, which lowers free atoms of Tl, Pb, Bi and Po, the cohesive energy is too high.", "The formation energy is relative to bcc Cs, hcp Tl, hcp Cd and Cl₂ molecules.", "Our list of phases has no other structure of this formula, so none was compared.", "The gap of a halide in r²SCAN+rVV10 is typically 25 to 35% too narrow, by our tests."], "values": {"formation_energy_eV_per_atom": -1.435, "energy_above_hull_meV_per_atom": 34, "cohesive_energy_eV_per_atom": 2.81, "band_gap_eV": 2.91, "gap_is_direct": false, "least_direct_gap_eV": 2.93, "density_g_per_cm3": 3.61, "volume_Å3_per_atom": 33.83, "magnetic_order": "none", "formation_energy_with_spin_orbit_eV_per_atom": -1.424, "band_gap_with_spin_orbit_eV": 2.9, "least_direct_gap_with_spin_orbit_eV": 2.92, "dimensions_of_bonding": 3, "is_polar": false, "nearest_neighbours_Å": {"Tl–Cl": 2.6, "Cd–Cl": 2.63, "Cs–Cl": 3.43}, "neighbours": {"Cs": "6 Cl at 3.43 Å [CsCl₆ octahedron, angles 78 to 102°]", "Tl": "6 Cl at 2.60 Å [TlCl₆ octahedron, angles 84 to 97°]", "Cd": "6 Cl at 2.63 Å [CdCl₆ octahedron, angles 83 to 97°]", "Cl": "1 Tl at 2.60 Å, 1 Cd at 2.63 Å (Tl–Cl–Cd 96°) and 1 Cs at 3.43 Å"}, "shortest_distances_of_other_pairs_Å": {"Tl–Cd": 3.89}, "lowest_mixture_of_other_formulas": [{"formula": "Cs3Tl2Cl9", "space_group": "R-3c", "share_of_atoms": 0.518, "formation_energy_eV_per_atom": -1.647, "structure_is_from": "the Materials Project"}, {"formula": "CdCl2", "space_group": "R-3m", "share_of_atoms": 0.333, "formation_energy_eV_per_atom": -1.429, "structure_is_from": "the Materials Project"}, {"formula": "TlCl3", "space_group": "C2/m", "share_of_atoms": 0.148, "formation_energy_eV_per_atom": -0.939, "structure_is_from": "the Materials Project"}], "energy_above_that_mixture_meV_per_atom": 34}, "structure": {"cell": {"a": 6.744, "c": 7.731}, "sites": [["Cs", "1a", 0, 0, 0], ["Tl", "1d", "1/3", "2/3", 0.5], ["Cd", "1f", "2/3", "1/3", 0.5], ["Cl", "6l", 0.0026, 0.3705, 0.3049]], "relaxed_in": "r²SCAN+rVV10", "before_relaxation": {"source": "a calculated one from the Alexandria database", "space_group": "P312", "cell": {"a": 6.923, "c": 7.767}, "sites": [["Cs", "1a", 0, 0, 0], ["Tl", "1d", "1/3", "2/3", 0.5], ["Cd", "1f", "2/3", "1/3", 0.5], ["Cl", "6l", 0.0028, 0.3795, 0.3027]]}}, "notes_on_the_results": {"notes": ["Through its 6 Cl, Tl shares edges with 3 Cd. Through its 6 Cl, Cd shares edges with 3 Tl. That count leaves out Cs.", "No moments survive from a start with parallel spins.", "The band gap is indirect, from a point near k = (0, 0, 0.25) to Γ. At their nearest, the two edges' k-points lie 0.20 Å⁻¹ apart. The least direct gap lies at Γ. Here k is in the reciprocal axes of the conventional cell."], "on_the_method": {"known_error": "On compounds with a large volume per atom in our tests, it missed measured formation enthalpies by 0.06 eV per atom and volumes by 1.7% on average. Its competing phases and elements may have used any of our builds. Put on one zero, their energies agreed within 0.13 meV per atom in nine of ten, but about one magnetic run in fifty ended in another state."}}, "run_times": {"relaxation_and_ground_state": ["The learned potential PET-MAD, first guess at the structure, which DFT may not use (9 atoms): 16 s on 4 vCPUs (AMD EPYC).", "Our DFT code, r²SCAN+rVV10 single point, 3 runs (9 atoms): from 14 s (3×3×3 k-mesh) to 24 s (48 k-points, spin-polarised) on 4 vCPUs (Intel Xeon), summing to 57 s.", "Our DFT code, r²SCAN+rVV10 relaxation (9 atoms, 48 k-points, 5 steps): 23 s on 4 vCPUs (Intel Xeon).", "Our DFT code, r²SCAN+rVV10 single point with band energies, 2 runs (9 atoms, 48 k-points): 7 s (bands at 10 k-points) and 28 s (bands at 34 k-points) on 4 vCPUs.", "Our DFT code, r²SCAN+rVV10+SOC single point with band energies (9 atoms, 3×3×3 k-mesh, bands at 10 k-points): 14 s on 16 vCPUs (Intel Xeon).", "Together these used 12 vCPU-minutes."]}}